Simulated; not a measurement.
{"formula": "In6Se7", "space_group": "P2_1/m", "property": "point defect", "of": {"defect": "S on Se's site", "site": ["Se", "2e", 0.1637, 0.25, 0.4938]}, "method": {"name": "HSE06 supercell at one k-point, with the atoms held where r²SCAN+rVV10 left them after a search in PBEsol, and corrected for its size", "program": "VASP 6.6.1, with our DFT code for the band gap and the permittivities, and pydefect 0.10.1 for the correction", "known_error": "This sort of defect wasn't checked systematically, but donors' levels deeper than 0.1 eV were 0.3 eV from measured ones on average, and anion vacancies' 0.5 eV; those tests had no host whose gap r²SCAN closes."}, "notes": ["VASP then ran HSE06 on one of the defect's structures and on the perfect cell, with the atoms held. Those are the states that were stable in r²SCAN or might become so, and the hybrid hasn't tested any other charge. The valence-band top is the perfect cell's highest level, moved by r²SCAN's step from its k-point to the true top, and the gap of 0.3 eV is HSE06's by our DFT code.", "An electron that might trap itself beside it wasn't sought. Only the nearest neighbours are listed, so longer bonds may be left out."], "caution": "Some of these results are doubtful; see the notes after them.", "values": {"host_band_gap_eV": 0.31, "stable_charges": [0], "transition_levels": []}, "structure": {"cell": {"a": 9.465, "b": 4.065, "c": 17.705, "beta": 100.79}, "sites": [["In", "2e", 0.0172, 0.25, 0.1048], ["In", "2e", 0.0679, 0.25, 0.6253], ["In", "2e", 0.328, 0.25, 0.967], ["In", "2e", 0.4709, 0.25, 0.7725], ["In", "2e", 0.6471, 0.25, 0.4529], ["In", "2e", 0.8187, 0.25, 0.6873], ["Se", "2e", 0.1218, 0.25, 0.8412], ["Se", "2e", 0.1637, 0.25, 0.4938], ["Se", "2e", 0.2429, 0.25, 0.2262], ["Se", "2e", 0.5307, 0.25, 0.0933], ["Se", "2e", 0.5559, 0.25, 0.5926], ["Se", "2e", 0.7539, 0.25, 0.3192], ["Se", "2e", 0.8303, 0.25, 0.9674]], "relaxed_in": "r²SCAN+rVV10", "starting_structure": "a calculated one from the Materials Project"}, "ground_state": {"method": "r²SCAN+rVV10", "program": "our DFT code", "energy_above_hull_meV_per_atom": 16, "magnetic_order": "none"}, "notes_on_the_results": {"notes": ["Charges from +2 to −2 were calculated, in a supercell of 78 atoms whose images lie 9.5 Å apart. There, at one mean-value k-point, away from Γ, VASP relaxed 16 defect structures with PBEsol, and then, with r²SCAN+rVV10, the best at each charge that the defect held. A relaxation stops, often at its first step in the second functional, once it is predicted to gain under 4 meV more in the first or 8 meV in the second, and that gain is counted. One that runs out of steps may have up to 50 meV left. The size correction (after Kumagai and Oba) uses a static permittivity of 24 to 55 by axis, from our DFT code's perturbation theory with r²SCAN. That functional gives this crystal a direct gap of only 0.06 eV, so the permittivity is a rough one, from a coarse k-mesh that avoids the points of high symmetry. Of three sites it is on the one that is lowest at a charge of 0, by 0.00 and 0.07 eV in PBEsol. Its other charges were started only there, and on another site its levels may differ. Of the seven sites that Se has, only three were calculated.", "The defect is neutral at every Fermi level, with no level found in the gap. No positive state was found to be stable in the gap. No negative state was found to be stable in the gap.", "Counting from the valence-band top, the study from r²SCAN+rVV10's energies, in the same gap, has no level in the gap.", "At a charge of 0, it has 3 In at 2.55 to 2.66 Å, where Se had 3 In at 2.65 to 2.76 Å.", "In r²SCAN+rVV10 the crystal's bands meet or nearly do, so its step to the valence-band top is rough.", "The remaining notes are on the crystal's structure and ground state.", "The ground state's bands, in r²SCAN+rVV10, touch or overlap only slightly, and that functional can close a real gap."]}, "run_times": {"this_property": ["Our DFT code, r²SCAN single point (26 atoms, 16 k-points): 12 s on 4 vCPUs (AMD EPYC 9R05).", "Our DFT code, r²SCAN single point (26 atoms, 60 k-points): 17 s on 16 vCPUs (AMD EPYC).", "Our DFT code, r²SCAN single point with band energies, 4 runs (26 atoms): from 14 s (36 k-points, bands at 22 k-points) to 46 s (36 k-points, bands at 113 k-points) on 16 vCPUs (AMD EPYC), summing to 98 s.", "Our DFT code, HSE06 single point with band energies, 2 runs (26 atoms, 18 k-points): 5.1 min (bands at 5 k-points) and 6.7 min (bands at 2 k-points) on 32 vCPUs (AMD EPYC).", "Our DFT code, r²SCAN DFPT permittivity and Born charges with their ground state (26 atoms, 18 k-points): 13 min on 16 vCPUs (AMD EPYC).", "Our DFT code, r²SCAN DFPT Γ-point phonons with their ground state (26 atoms, 18 k-points): 97 min on 16 vCPUs (AMD EPYC).", "pydefect, finite-size charge corrections, 14 runs: 2 to 3 s each on 4 vCPUs (AMD EPYC), summing to 29 s.", "Its runs, timed or not, include those on the perfect crystal, and the semilocal search for the defect's structures."]}}